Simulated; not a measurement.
{"formula": "Ce6Si4S17", "space_group": "P-1", "property": "formation and cohesive energy", "units": {"formation energy": "eV per atom", "cohesive energy": "eV per atom"}, "notes": ["The measured volume is a single paper's, mostly at room temperature, and other papers' can differ from it by 1 or 2%.", "These energies are for 0 K, without zero-point motion, and without spin–orbit coupling unless their method names it.", "The starting structure is a measured one from the Crystallography Open Database, with 54 atoms in the primitive cell.", "Each ground state has the lowest of a few collinear magnetic orders, which needn't be the real crystal's.", "A method without structure_from relaxed the crystal itself. Its time sums all of its runs on this crystal, with any search of magnetic orders. A method with structure_from starts from that ground state, whose runs its time leaves out, and so does one with relaxed_again_from, which then relaxes the crystal by its own method. Runs on elements and free atoms, which many crystals share, are mostly left out too. Machines differ, so like runs' times can differ severalfold. K-points are counted before symmetry."], "calculated": {"the local density approximation": [{"method": "LDA", "program": "our DFT code", "notes": ["The ground state's runs didn't search the filling of the open d or f shell, so a state of lower energy, perhaps with a gap, may have been missed.", "Its PAW files were made for PBE, and in tests two programs' LDA formation energies typically differed by 0.01 eV per atom, and by 0.02 in oxides."], "values": {"formation energy": -1.418}, "volume_above_measured_percent": -7.4, "magnetic_order": "ferromagnetic", "vCPU_hours": 1823, "longest_run": "Our DFT code, LDA single point (108 atoms, 16 k-points, spin-polarised, light settings): 3.6 h on 32 vCPUs (AMD EPYC)"}], "GGAs": [{"method": "BLYP", "program": "our DFT code", "values": {"formation energy": -1.511}, "volume_above_measured_percent": 10.0, "magnetic_order": "ferrimagnetic, undecided", "vCPU_hours": 2880, "longest_run": "Our DFT code, BLYP single point (108 atoms, 9 k-points, spin-polarised, light settings): 7.5 h on 32 vCPUs (AMD EPYC)"}, {"method": "PBE", "program": "our DFT code", "values": {"formation energy": -1.442}, "volume_above_measured_percent": 2.5, "magnetic_order": "ferromagnetic, undecided", "vCPU_hours": 2301, "longest_run": "Our DFT code, PBE single point, with its SCF unconverged (108 atoms, 24 k-points, spin-polarised): 5.4 h on 32 vCPUs (Intel Xeon)"}, {"method": "PBEsol", "program": "our DFT code", "notes": ["The ground state's runs didn't search the filling of the open d or f shell, so a state of lower energy, perhaps with a gap, may have been missed."], "values": {"formation energy": -1.417}, "volume_above_measured_percent": -3.5, "magnetic_order": "ferromagnetic, undecided", "vCPU_hours": 3198, "longest_run": "Our DFT code, PBEsol single point, with its SCF unconverged (108 atoms, 48 k-points, spin-polarised): 4.2 h on 32 vCPUs (AMD EPYC)"}, {"method": "revPBE", "program": "our DFT code", "values": {"formation energy": -1.402}, "volume_above_measured_percent": 6.0, "magnetic_order": "ferrimagnetic, undecided", "vCPU_hours": 996, "longest_run": "Our DFT code, revPBE single point (108 atoms, 6 k-points, spin-polarised, light settings): 3.7 h on 32 vCPUs (Intel Xeon)"}, {"method": "RPBE", "program": "our DFT code", "values": {"formation energy": -1.405}, "volume_above_measured_percent": 7.3, "magnetic_order": "ferrimagnetic, undecided", "vCPU_hours": 1352, "longest_run": "Our DFT code, RPBE single point (108 atoms, 6 k-points, spin-polarised, light settings): 5.3 h on 32 vCPUs (AMD EPYC)"}], "GGAs with dispersion forces": [{"method": "PBE+D3", "program": "our DFT code", "values": {"formation energy": -1.476}, "volume_above_measured_percent": -2.7, "magnetic_order": "ferrimagnetic, undecided", "vCPU_hours": 2691, "longest_run": "Our DFT code, PBE+D3 single point (108 atoms, 9 k-points, spin-polarised, light settings): 8.0 h on 32 vCPUs (Intel Xeon)"}, {"method": "revPBE+D3", "program": "our DFT code", "values": {"formation energy": -1.503}, "volume_above_measured_percent": -4.4, "magnetic_order": "ferrimagnetic, undecided", "vCPU_hours": 2404, "longest_run": "Our DFT code, revPBE+D3 single point (108 atoms, 9 k-points, spin-polarised, light settings): 4.8 h on 32 vCPUs (AMD EPYC)"}], "meta-GGAs": [{"method": "r²SCAN", "program": "our DFT code", "values": {"formation energy": -1.726, "cohesive energy": 5.16}, "volume_above_measured_percent": 1.8, "magnetic_order": "ferrimagnetic, undecided", "vCPU_hours": 2317, "longest_run": "Our DFT code, r²SCAN single point (108 atoms, 18 k-points, spin-polarised): 5.4 h on 32 vCPUs (AMD EPYC)"}, {"method": "r²SCAN+D3", "program": "our DFT code", "values": {"formation energy": -1.73}, "volume_above_measured_percent": -0.4, "magnetic_order": "ferrimagnetic, undecided", "vCPU_hours": 2383, "longest_run": "Our DFT code, r²SCAN+D3 single point (108 atoms, 9 k-points, spin-polarised, light settings): 6.9 h on 32 vCPUs (Intel Xeon)"}, {"method": "r²SCAN+D4", "program": "our DFT code", "values": {"formation energy": -1.74}, "volume_above_measured_percent": 0.3, "magnetic_order": "ferrimagnetic, undecided", "vCPU_hours": 1998, "longest_run": "Our DFT code, r²SCAN+D4 single point (54 atoms, 50 k-points, spin-polarised): 8.3 h on 32 vCPUs (Intel Xeon)"}, {"method": "r²SCAN+rVV10", "program": "our DFT code", "values": {"formation energy": -1.721, "cohesive energy": 5.34}, "volume_above_measured_percent": -0.1, "magnetic_order": "ferrimagnetic, undecided", "vCPU_hours": 3486, "longest_run": "Our DFT code, r²SCAN+rVV10 single point (108 atoms, 9 k-points, spin-polarised, light settings): 8.0 h on 32 vCPUs (AMD EPYC)"}]}, "without_a_value": [{"methods": ["HSE06 in our DFT code", "HSEsol in our DFT code", "PBE0 in our DFT code", "B3LYP in our DFT code", "r²SCANh in our DFT code", "r²SCAN0 in our DFT code", "BEEF-vdW in VASP", "vdW-DF2 in VASP", "rev-vdW-DF2 in VASP", "optB86b-vdW in VASP", "optB88-vdW in VASP", "vdW-DF-cx in VASP", "vdW-DF3-opt2 in VASP", "rVV10 in VASP", "PBEsol in VASP", "PBE in VASP", "revTPSS in VASP", "MS2 in VASP", "OFR2 in VASP"], "why": "It gave no result. The electrons did not reach self-consistency."}, {"methods": ["HSE06+D3 in our DFT code", "AM05 in VASP", "LAK in VASP", "r²SCAN in VASP", "SCAN in VASP", "r²SCAN-L in VASP"], "why": "It gave no result. It was stopped before it finished."}, {"methods": ["r²SCAN in ABINIT"], "why": "Our set-up doesn't run it."}]}